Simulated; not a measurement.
{"formula": "La5Co2Pd", "space_group": "I4/mcm", "property": "Bader charges", "method": {"name": "r²SCAN, with Bader's analysis of the density", "program": "our DFT code", "known_error": "In our tests on over 100 crystals, our DFT code's and VASP's mean charges of an element differed by 0.01 e in the median, and by about 0.3 e at most, in perchlorates, where our DFT code's match a calculation with all the electrons."}, "notes": ["Sites are numbered by element in the order of the structure's list, and are given only where an element's atoms differ by 0.05 e or more.", "A Bader charge is not an oxidation state: in a salt it's usually smaller, and in an alloy it also counts how the atoms share the space.", "Our own script averages the atoms' charges, and gives any maximum of the density on a bond between two like atoms of a non-metal or metalloid to those atoms.", "Electrons between the atoms, as in an electride, count as an atom's unless the density has a maximum there.", "The remaining notes are on the crystal's structure and ground state.", "r²SCAN puts the magnetic metals Cr, Fe and Co too low in energy beside many of their compounds, so one that has been made can seem unstable, most of all where that element is among its competing phases."], "caution": "The crystal's structure or ground state is in some doubt; see the notes after the results.", "structure": {"cell": {"a": 7.648, "c": 14.127}, "sites": [["La", "4c", 0, 0, 0], ["La", "16l", 0.1648, 0.6648, 0.1343], ["Co", "8h", 0.3667, 0.8667, 0], ["Pd", "4a", 0, 0, 0.25]], "relaxed_in": "r²SCAN", "starting_structure": "a calculated one from the Alexandria database"}, "values": {"mean_charges_e": {"La": 0.9, "Co": -1.4, "Pd": -1.71}, "charges_of_unlike_sites_e": {"La1": 0.81, "La2": 0.93}, "mean_basin_volumes_Å3": {"La": 26.0, "Co": 21.8, "Pd": 32.9}}, "ground_state": {"method": "r²SCAN", "program": "our DFT code", "energy_above_hull_meV_per_atom": 89, "magnetic_order": "antiferromagnetic"}, "notes_on_the_results": {"notes": ["The remaining notes are on the crystal's structure and ground state.", "DFT often gives a metal weak moments that the real one lacks, so this one's may not be real."]}, "run_times": {"this_property": ["Our DFT code, r²SCAN single point with Bader charges, 2 runs (32 atoms, 128 k-points, spin-polarised): 2.0 to 2.4 min each on 16 vCPUs (AMD EPYC)."]}}